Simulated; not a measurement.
{"formula": "CsCaTiF6", "space_group": "C2/m", "property": "refractive index and optical absorption", "method": {"name": "r²SCAN+U by independent particles, moved to HSE06's gap, without excitons, local fields, phonons or spin–orbit coupling", "program": "dft", "known_error": "We have no test on magnets, and in our tests on 54 other crystals with direct gaps over 1.2 eV, it missed the refractive index measured below the gap by 3% on average."}, "notes": ["In a magnet one shift for all transitions is crude, and those within an ion's own shell, which colour many such crystals, are missing.", "The onsets share the error of HSE06's gap. In our tests on 44 magnetic insulators of 3d metals, HSE06 missed the measured gap, mostly an edge of absorption, by 0.7 eV on average, and was usually too wide.", "Coordinates of k are in the reciprocal axes of the conventional cell.", "The remaining notes are on the crystal's structure and ground state.", "In our tests on five chlorides and bromides, the gap in r²SCAN with a U was up to 1.5 eV too narrow. We have tested no fluoride, whose gap may be several eV too narrow.", "r²SCAN+U can choose the wrong magnetic order, or give one to a crystal that really has none.", "A U can give moments to a compound with one d electron that really has none, as it does the metal SrVO₃, and VO₂, whose ions really pair.", "With a U, an order of the d orbitals can distort a crystal far more than it really does."], "caution": "Some of these results are doubtful; see the notes after them.", "values": {"refractive_index_at_long_wavelengths": 1.46, "electronic_permittivity": 2.13, "refractive_index_at_589_nm": 1.48, "refractive_index_at_589_nm_by_polarisation": {"perpendicular to the bc plane": 1.46, "along b": 1.46, "along c": 1.5}, "birefringence_at_long_wavelengths": 0.018, "birefringence_at_589_nm": 0.037, "abbe_number": 32, "onset_of_direct_absorption_at_1_per_μm_eV": 3.37, "onset_above_band_gap_eV": 0.05, "onset_of_direct_absorption_at_10_per_μm_eV": 3.39, "direct_absorption_at_589_nm_per_μm": 0, "efficiency_of_an_ideal_solar_cell_0.5_μm_thick_by_direct_absorption_percent": 0.9}, "structure": {"cell": {"a": 13.228, "b": 7.862, "c": 7.813, "beta": 125.59}, "sites": [["Cs", "4i", 0.3648, 0, 0.6136], ["Ca", "4e", 0.25, 0.25, 0], ["Ti", "2a", 0, 0, 0], ["Ti", "2c", 0, 0, 0.5], ["F", "4i", 0.0375, 0, 0.2868], ["F", "4i", 0.345, 0, 0.1034], ["F", "8j", 0.1239, 0.1805, 0.0963], ["F", "8j", 0.1296, 0.1717, 0.6577]], "relaxed_in": "r²SCAN+U (U = 1.4 eV on Ti)", "starting_structure": "a calculated one from the Alexandria database"}, "ground_state": {"method": "r²SCAN+U", "program": "dft", "energy_above_hull_meV_per_atom": 43, "magnetic_order": "ferromagnetic", "kind_of_order_is_decided_in_this_method": false}, "notes_on_the_results": {"notes": ["Every transition is moved up by 1.32 eV, which makes the least direct gap 3.37 eV, as in HSE06. The band gap in HSE06 is 3.32 eV, and without phonons nothing is absorbed between the two.", "The transition across r²SCAN+U's least direct gap, at the zone-boundary point k = (0, 0, 0.5), is weak: its Kane energy 2|p|²/m is 0.15 eV, as a mean over polarisations. That is summed over the 2 transitions within about 0.03 eV of the lowest. No transition at that point up to 3.0 eV higher has a mean Kane energy of 1 eV. But absorption is strong just above that gap, so the transition across the least direct gap doesn't describe the edge.", "Some polarisation reaches 1 per μm at 3.37 eV, but from 3.59 to 6.16 eV none does, and only at 7.74 eV do they all. The first polarisation lies along c and the last at 3° from c, 3° apart. In between, the strongest absorption falls back to 0.00 per μm, at 3.78 eV.", "Up to 10 eV, the mean ε₂, smoothed by 0.1 eV, has peaks of 0.87 at 8.7 eV and 1.1 at 9.3 eV.", "A weaker band lies below the main absorption, and the onset at 1 per μm may be either's.", "The remaining notes are on the crystal's structure and ground state.", "The crystal's relaxation began in space group Imma with 18 atoms in the primitive cell, and didn't keep that symmetry.", "The magnetic order is undecided, since the lowest states are too close to rank with confidence."]}, "run_times": {"this_property": ["HSE06 single point with band energies (18 atoms, 3×3×3 k-mesh, bands at 5 k-points, spin-polarised): 93 s on 16 vCPUs (Intel Xeon).", "r²SCAN+U single point with independent-particle optics (18 atoms, 128 k-points, 160 bands, k·p interpolation between the k-points, spin-polarised): 89 s on 16 vCPUs (Intel Xeon).", "r²SCAN+U single point with independent-particle optics (18 atoms, 128 k-points, 1 k-point for the optics, 49 empty bands, spin-polarised): 79 s on 16 vCPUs (Intel Xeon).", "Together these used 70 vCPU-minutes."]}}